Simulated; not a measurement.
{"formula": "BaAgSeF", "space_group": "P4/nmm", "property": "point defect", "of": {"defect": "La on Ba's site"}, "method": {"name": "r²SCAN supercell at one k-point, searched from several starting structures in PBEsol, corrected for its size, and set against HSE06's band edges", "program": "VASP 6.6.1, with our DFT code for the band edges and the permittivity, and pydefect 0.10.1 for the correction"}, "notes": ["Charges from +1 to −1 were calculated, in a supercell of 48 atoms whose images lie 9.7 Å apart. There, at one mean-value k-point, away from Γ, VASP relaxed eight defect structures with PBEsol, and then, with r²SCAN, the best at each charge that the defect held. A relaxation stops, often at its first step in the second functional, once it is predicted to gain under 4 meV more in the first or 8 meV in the second, and that gain is counted. One that runs out of steps may have up to 50 meV left. The size correction (after Kumagai and Oba) uses a static permittivity of 12.7 to 14.8 by axis.", "Only the nearest neighbours are listed, so longer bonds may be left out.", "The remaining notes are on the crystal's structure and ground state.", "r²SCAN puts Cu's and Ag's filled d levels too high, so such a compound's gap is typically 0.6 to 1.1 eV too narrow, and can close."], "caution": "Some of these results are doubtful; see the notes after them.", "structure": {"origin_choice": 2, "cell": {"a": 4.354, "c": 9.489}, "sites": [["Ag", "2a", 0.75, 0.25, 0], ["Ba", "2c", 0.25, 0.25, 0.3411], ["Se", "2c", 0.25, 0.25, 0.8185], ["F", "2b", 0.75, 0.25, 0.5]], "relaxed_in": "r²SCAN", "starting_structure": "a calculated one from the Materials Project"}, "values": {"host_band_gap_eV": 2.27, "stable_charges": [1, 0], "further_charges_may_be_stable": true, "transition_levels": [{"charges": "+1/0", "above_valence_band_eV": null, "below_conduction_band_eV": null}], "formation_energy_with_fermi_level_at_valence_band_top_eV": {"+1": -0.77, "0": null}, "formation_energy_with_fermi_level_in_mid_gap_eV": 0.36, "growth_for_these_energies": {"favours_the_defect": "most", "chemical_potentials_from_elements_at_0_K_eV": {"La": -5.07, "Ba": -4.1}, "in_equilibrium_with": ["elemental Ag", "solid La₂SeF₄ (structure by analogy)", "solid BaLaAgSe₃ (structure by analogy)"]}, "unpaired_electrons": {"+1": 0, "0": 1}}, "ground_state": {"method": "r²SCAN", "program": "our DFT code", "energy_above_hull_meV_per_atom": 0, "magnetic_order": "none"}, "notes_on_the_results": {"notes": ["Aligned by the mean electrostatic potential, HSE06's valence-band top lies 0.39 eV below r²SCAN's, and its conduction-band bottom 0.17 eV above r²SCAN's, whose gap is 1.71 eV with the supercell's settings. Unless it is said below, a deep level stays put while those edges move, so its depth changes by that edge's shift.", "It isn't known whether the defect can turn negative.", "At a charge of +1, it has 4 F at 2.39 Å and 4 Se at 3.32 to 3.36 Å, where Ba had 4 F at 2.65 Å and 4 Se at 3.43 Å. At a charge of 0 the defect has the localised electron. 98% of its orbital is on one La. The La's 4 bonds to F, of 2.39 Å, lengthen by 0.13 Å, and its 4 bonds to Se, of 3.32 to 3.36 Å, lengthen by between 0.10 and 0.16 Å.", "Where La has a partly filled d or f shell, its levels are less sure, since r²SCAN misplaces such a shell. At a charge of −1 the extra electrons spread widely from each of the search's usual starting structures that settled in PBEsol, whose conduction band lies too low. So three distorted starting structures were relaxed again at a k-point where that band lies 0.33 eV higher. The lowest structure that kept those electrons localised gave no such state back at the usual k-point, with its atoms held. A DX centre isn't ruled out.", "These further numbers aren't settled. The distortion that traps the electron costs 0.66 eV, so that its light would peak at 1.51 eV.", "At a charge of 0 the electron settles on La, whose empty 4f levels r²SCAN puts too low, so that charge's energy and levels aren't settled.", "These numbers aren't settled, and are only for information. With the Fermi level at the valence-band top, the formation energy came out at 1.40 eV at a charge of 0. A localised carrier's energy is from an orbital of the distorted cell without it, and moves with its band edge from r²SCAN to HSE06. Counted from the valence-band top, the runs put the level (+1/0) at 2.17 eV.", "F₂ is taken as no richer than at 1000 K and 1 bar, and all else is at 0 K. With the Fermi level less than 0.77 eV above the valence-band top its energy is below zero, so it would form until it had pushed the Fermi level back."], "on_the_method": {"known_error": "Twenty donors' levels were 0.15 eV from measured ones on average, but the seven deeper than 0.1 eV were 0.4 off and the worst 1.4; formation energies were 0.5 eV off for Schottky and Frenkel pairs, nearly all in halides, and a like calculation of neutral oxygen vacancies was 0.8 eV off."}}, "run_times": {"this_property": ["Our DFT code, r²SCAN single point (8 atoms, 64 k-points): 11 s on 4 vCPUs (AMD EPYC).", "Our DFT code, HSE06 single point (8 atoms, 64 k-points): 13 s on 16 vCPUs (AMD EPYC).", "Our DFT code, r²SCAN single point with band energies (8 atoms, 147 k-points, bands at 4 k-points): 11 s on 4 vCPUs (AMD EPYC).", "Our DFT code, r²SCAN DFPT Γ-point phonons, permittivity and Born charges with their ground state (8 atoms, 72 k-points, further k-points of its own for the field's response): 31 s on 16 vCPUs (AMD EPYC).", "pydefect, finite-size charge corrections, 11 runs: 2 to 4 s each on 4 vCPUs (AMD EPYC), summing to 32 s.", "Its runs, timed or not, include those on the perfect crystal, and any on an element, but not those behind its hull of competing phases."]}}